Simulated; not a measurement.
{"formula": "Rb2Tl2Te3", "space_group": "C2/m", "property": "electric field gradients and quadrupole couplings", "method": {"name": "r²SCAN+rVV10", "program": "dft", "known_error": "These runs use's own PAW data, which differ from the ground state's."}, "notes": ["The gradients are for atoms at rest. Vzz is the tensor's principal value of largest size. A coupling is the size of eQVzz/h, for the isotope's tabulated quadrupole moment Q (Stone, IAEA, INDC(NDS)-0833, 2021). A site's number counts its element's sites in the structure's order.", "Spin–orbit coupling is left out, which can move the gradients at and beside Tl and Te. In our tests it moved some heavy elements' by next to nothing, and Bi's in Bi₂Se₃ by over half.", "We haven't compared a gradient at Tl with measurement, so the known error doesn't cover it."], "caution": "Some of these results are doubtful; see the notes after them.", "values": {"sites": {"Rb": {"Vzz_1e21_V_per_m2": 4.05, "asymmetry": 0.1, "Vzz_axis": "at 88° to its shortest bond (to Te)", "isotope": "87Rb", "quadrupole_coupling_size_MHz": 13.1, "highest_NQR_line_MHz": 6.55}, "Tl": {"Vzz_1e21_V_per_m2": -17.0, "asymmetry": 0.89}, "Te1": {"Vzz_1e21_V_per_m2": 81.1, "asymmetry": 0.11}, "Te2": {"Vzz_1e21_V_per_m2": -14.2, "asymmetry": 0.39}}}, "structure": {"cell": {"a": 15.885, "b": 4.658, "c": 9.548, "beta": 121.42}, "sites": [["Rb", "4i", 0.4629, 0, 0.2529], ["Tl", "4i", 0.1965, 0, 0.2989], ["Te", "2a", 0, 0, 0], ["Te", "4i", 0.1579, 0, 0.5945]], "relaxed_in": "r²SCAN+rVV10", "starting_structure": "a calculated one from the Alexandria database"}, "ground_state": {"method": "r²SCAN+rVV10", "program": "dft", "energy_above_hull_meV_per_atom": 59, "magnetic_order": "none"}, "notes_on_the_results": {"notes": ["At Tl, Te1 and Te2, a coarser mesh of k-points may change the gradient by up to a quarter, or by 0.04 × 10²¹ V/m² where it is small.", "Where the asymmetry is near 1, Vzz's sign and axis say little.", "The remaining notes are on the crystal's structure and ground state.", "The ground state's bands, in r²SCAN+rVV10, touch or overlap only slightly, and that functional can close a real gap."]}, "run_times": {"this_property": ["r²SCAN+rVV10 single point with electric field gradients (7 atoms, 1,440 k-points): 60 s on 16 vCPUs (Intel Xeon).", "r²SCAN+rVV10 single point with electric field gradients on a coarser k-mesh as a check (7 atoms, 675 k-points): 86 s on 4 vCPUs (Intel Xeon).", "Together these used 22 vCPU-minutes."]}}